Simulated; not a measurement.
{"what": "The least recoil energy that knocks SiF off a surface, as in sputtering and in the ion step of plasma atomic layer etching", "surface": "α-cristobalite SiO₂(101) with 4.9 F per nm²", "kick": "It's given to the group SiF, led by its Si, 50° from the outward normal, towards one azimuth that was drawn at random from those with no atom straight ahead. All its atoms get the same velocity, whereas a real collision usually hits one. Of a recoil of the Si alone, only 60% would be the motion of the group as a whole, so its threshold could be quite different.", "series": "Other records change the material, its ending, the modifier, its coverage, the kicked atoms or the angle.", "method": "Born–Oppenheimer molecular dynamics in plane-wave PAW DFT, with r²SCAN in VASP, a cutoff of 400 eV and no dipole correction. It has Γ alone, Gaussian smearing of 0.08 eV, whose free energy it follows, and the PAW files F, H, O and Si.", "search": "The kicked atoms are given one common velocity, and the rest start still, at 0 K. Velocity Verlet moves them on VASP's forces, with no thermostat and a time step that keeps each move under about 0.1 Å. As bonds stretch, the electrons are solved again from spin-polarised starts, and a lower state is taken. A trial near the threshold then goes back to about where that state became the lower. The energy that it still gains is added to the outward motion of the kicked atoms and their ligands. A trial ends once the leading atom has turned back, or has come clear, with whatever it carries, by 2.5 Å more than the covalent radii's sum and at least 4 Å, or by 0.8 Å less once it's over the whole slab and pulled by under 0.2 eV/Å. One that does neither in 1.6 ps or 700 steps, or that nears the slab's next image, counts as not leaving. One that is clear counts as leaving if it has energy to spare. That is its kinetic energy along the normal, less the binding that remains and the numerical drift of the total energy, of which a hot molecule, or one with atoms that weren't kicked, is charged only its rise's share. The binding comes from the slab and the fragment calculated apart, each neutral and as it stands. Kicks are tried until one that takes it off and one that doesn't lie within 6%. That assumes that a stronger kick never does less, which can fail where the atom runs into others or can take them with it. Where that seemed likely, a weaker kick was tried too.", "limits": "This is one site and one direction, and counts only the first flight. What leaves is taken to be neutral, and the electrons stay in their lowest state that was found. Their total spin is free to change, which a real flight may be too quick for, and would then cost more. There are no vibrations, which would spread the threshold, and no spin–orbit coupling, which would lower it for a heavy open-shell atom. It isn't the ion energy at which sputtering begins, since an ion passes on only part of its energy, and that has to be turned outwards.", "check_against_measurements": "Three thresholds in r²SCAN were checked against electron-beam damage. A threshold's largest part is the energy to free an atom, which was checked by 24 elements' cohesive energies, without zero-point or spin–orbit terms. In r²SCAN those are a mean of 0.36 eV (6%) off, and the differences between elements 0.51 eV (25%), of which 94% have the right sign. The three thresholds meet the marks that were set beforehand, and those differences miss theirs, of 20%. Neither check has a surface of this sort, so it's unchecked.", "slab": "F₈H₈O₅₆Si₃₂, over 163 Å². The slab was cut from the bulk crystal, with two sheets of tetrahedra. Its lowest layers are held at the bulk's places, and their cut bonds are capped with H. Its top was annealed with the learned potential PET-MAD-S 1.6, and r²SCAN+rVV10 then chose among several forms. Its lattice is r²SCAN+rVV10's, from our DFT code. Its free atoms were relaxed in r²SCAN in VASP, to a largest force of 0.04 eV/Å.", "threshold_in_r²SCAN": {"eV": 29.1, "between_eV": [28.01, 29.55], "found": "where the spare energy vanishes, by interpolation", "the_Si_leaves_just_above_it_as": "SiF", "ratio_to_the_frozen_removal_energy": 1.8, "note": "After a kick of 28.01 eV, SiF comes clear, but too slowly along the normal to get away. It then still has 6.3 eV of sideways motion, and wasn't followed further, so it might bounce off, and a kick under this threshold remove it in the end."}, "the_kicked_atoms": {"about": "In r²SCAN, before the kick. Bonds are judged by distance, up to 1.25 times the covalent radii's sum, but none is counted between a compound's cations, and only one for an H on a non-metal. Bader's charges scatter by about 0.1 e between like atoms.", "kicked_mass_Da": 47.1, "depth_of_the_Si_under_the_highest_atom_Å": 1.45, "bonds_to_the_rest_Å": {"Si–O": [1.61, 1.61, 1.61]}, "bonds_within_the_group_Å": {"Si–F": [1.57]}, "Bader_charges_e": {"the_kicked_Si": 3.24, "the_whole_group": 2.41, "mean_of_the_atoms_that_hold_it": {"O": -1.62}}, "the_slab's_gap_on_these_k_points_eV": 7.09}, "frozen_removal_energy": {"about": "The energy to take the kicked atoms far away with every atom frozen, theirs and the slab's, as single points on the r²SCAN structure. The slab and the free atoms are each neutral, and each the lowest that a few starting spins led to. The other methods start from r²SCAN's electronic states, and only rVV10 has long-range dispersion. Nothing relaxes, so it's more than a desorption energy.", "eV": {"r²SCAN": 16.16, "r²SCAN+rVV10": 16.32, "PBEsol": 16.26, "RPBE": 14.74, "HSE06": 16.02}, "the_methods": "agree that it costs energy", "spread_eV": 1.58, "spread_%_of_r²SCAN's": 9.8, "moments_in_r²SCAN_μB": {"free SiF": 1, "the slab that is left": 3.0}}, "trials_in_r²SCAN": [{"kick_eV": 28.01, "outcome": "SiF comes clear, but would fall back", "after_fs": 141, "steps_calculated": 121, "highest_rise_of_the_group's_centre_Å": 3.89, "kinetic_energy_along_the_normal_eV": 0.44, "binding_that_remains_eV": 1.24, "spare_eV": -0.86, "gained_by_changes_of_spin_state_eV": 0.09, "drift_of_the_total_energy_%_of_the_kick": 0.6}, {"kick_eV": 29.55, "outcome": "SiF leaves", "after_fs": 109, "steps_calculated": 103, "highest_rise_of_the_group's_centre_Å": 3.95, "kinetic_energy_along_the_normal_eV": 1.32, "binding_that_remains_eV": 0.94, "spare_eV": 0.31, "gained_by_changes_of_spin_state_eV": 0.04, "drift_of_the_total_energy_%_of_the_kick": 0.5}, {"kick_eV": 31.17, "outcome": "SiF leaves", "after_fs": 91, "steps_calculated": 93, "highest_rise_of_the_group's_centre_Å": 3.86, "kinetic_energy_along_the_normal_eV": 2.26, "binding_that_remains_eV": 1.04, "spare_eV": 1.18, "gained_by_changes_of_spin_state_eV": 0.05, "drift_of_the_total_energy_%_of_the_kick": 0.2}, {"kick_eV": 35.65, "outcome": "SiF leaves", "after_fs": 77, "steps_calculated": 89, "highest_rise_of_the_group's_centre_Å": 4.04, "kinetic_energy_along_the_normal_eV": 4.5, "binding_that_remains_eV": 0.94, "spare_eV": 3.49, "gained_by_changes_of_spin_state_eV": 0.09, "drift_of_the_total_energy_%_of_the_kick": 0.4}], "the_slowest_flight_that_left": {"about": "In r²SCAN, after the kick of 29.55 eV. The rise, the kinetic energy and the pull are along the normal, for the centre of mass of the kicked atoms with any ligands that hung on them, less any that have broken away. Their moment is that within the PAW spheres, which hold only part of it.", "columns": ["fs", "rise_Å", "kinetic_energy_eV", "the_cell's_potential_energy_eV", "pull_back_eV_per_Å", "moment_μB"], "rows": [[7.44, 0.51, 9.78, 5.55, 8.58, 0.0], [17.27, 1.05, 5.6, 12.05, 5.45, 0.36], [28.75, 1.54, 3.98, 14.34, 1.72, 0.02], [40.65, 2.0, 3.32, 14.92, 1.17, 0.0], [55.91, 2.54, 2.7, 16.79, 1.43, 0.0], [71.71, 3.02, 1.88, 18.49, 1.63, 0.02], [90.76, 3.51, 1.44, 17.6, 0.32, 0.1]], "hardest_pull_eV_per_Å": 9.38, "at_a_rise_of_Å": 0.66, "as_SiF_comes_clear": {"angle_from_the_normal_deg": 68, "kinetic_energy_of_its_sideways_motion_eV": 7.76, "kinetic_energy_of_its_rotation_and_vibration_eV": 0.1, "kinetic_energy_of_the_slab_eV": 3.16, "largest_move_of_an_atom_of_the_slab_Å": 0.86}}, "tests_of_the_method": {"The frozen removal energy in r²SCAN on a shifted 2×2 mesh": {"eV": 16.16, "difference_eV": 0.0, "difference_%": 0.0}, "The frozen removal energy in r²SCAN with harder or semicore PAW files at 600 eV": {"eV": 16.07, "difference_eV": -0.09, "difference_%": -0.5}, "The whole search in r²SCAN with half the time step": {"eV": 29.05, "difference_eV": -0.09, "difference_%": -0.3, "between_eV": [28.31, 29.87]}, "The whole search in r²SCAN in a cell of twice the area, which may have fewer k-points": {"eV": 29.12, "difference_eV": -0.02, "difference_%": -0.1, "between_eV": [28.31, 29.87]}}, "structure": {"about": "In Å, with atoms counted from 0.", "cell": [[12.857, 0.0, 0.0], [-2.052, 12.692, 0.0], [0.0, 0.0, 22.2]], "symbols": ["O", "O", "O", "O", "Si", "Si", "Si", "Si", "O", "O", "O", "O", "Si", "Si", "Si", "Si", "O", "O", "O", "O", "O", "O", "O", "O", "Si", "Si", "Si", "Si", "O", "O", "O", "O", "Si", "Si", "Si", "Si", "O", "O", "O", "O", "O", "O", "O", "O", "O", "O", "O", "O", "O", "O", "O", "O", "Si", "Si", "Si", "Si", "O", "O", "O", "O", "Si", "Si", "Si", "Si", "O", "O", "O", "O", "O", "O", "O", "O", "Si", "Si", "Si", "Si", "O", "O", "O", "O", "Si", "Si", "Si", "Si", "O", "O", "O", "O", "H", "H", "H", "H", "H", "H", "H", "H", "F", "F", "F", "F", "F", "F", "F", "F"], "positions": [[7.535, 10.621, 3.332], [5.86, 1.102, 3.332], [11.262, 7.448, 3.332], [2.133, 4.275, 3.332], [8.264, 12.061, 3.355], [6.589, 2.542, 3.355], [-0.866, 8.888, 3.355], [2.862, 5.715, 3.355], [9.266, 0.518, 3.774], [5.539, 3.691, 3.774], [10.942, 10.037, 3.774], [1.812, 6.864, 3.774], [3.929, 9.813, 3.843], [2.254, 0.294, 3.843], [7.656, 6.64, 3.843], [11.383, 3.467, 3.843], [5.402, 9.162, 3.898], [1.675, 12.335, 3.898], [9.129, 5.989, 3.898], [0.0, 2.816, 3.898], [4.058, 11.358, 4.29], [2.383, 1.84, 4.29], [7.785, 8.186, 4.29], [11.512, 5.013, 4.29], [6.907, 9.536, 4.345], [5.232, 0.017, 4.345], [10.634, 6.363, 4.345], [1.505, 3.19, 4.345], [9.48, 12.096, 4.414], [7.806, 2.577, 4.414], [0.351, 8.923, 4.414], [4.078, 5.75, 4.414], [9.104, 1.719, 4.848], [5.376, 4.892, 4.848], [10.778, 11.238, 4.848], [1.649, 8.065, 4.848], [2.952, 9.021, 4.866], [-0.775, 12.194, 4.866], [6.68, 5.848, 4.866], [10.407, 2.675, 4.866], [6.927, 10.151, 5.842], [5.252, 0.632, 5.842], [10.654, 6.978, 5.842], [1.525, 3.805, 5.842], [8.911, 1.137, 6.343], [5.183, 4.31, 6.343], [10.585, 10.656, 6.343], [1.456, 7.483, 6.343], [5.642, 8.456, 7.355], [1.915, 11.628, 7.355], [9.368, 5.283, 7.354], [0.239, 2.109, 7.354], [6.388, 9.889, 7.339], [4.713, 0.369, 7.339], [10.115, 6.715, 7.339], [0.985, 3.542, 7.339], [5.351, 11.046, 7.769], [3.676, 1.527, 7.768], [9.078, 7.873, 7.769], [-0.052, 4.7, 7.768], [9.51, 1.283, 7.84], [5.782, 4.456, 7.84], [-1.671, 10.801, 7.839], [2.055, 7.628, 7.839], [10.981, 0.626, 7.92], [7.252, 3.798, 7.92], [-0.201, 10.144, 7.919], [3.526, 6.971, 7.919], [2.195, 9.178, 8.269], [-1.532, 12.352, 8.267], [5.922, 6.006, 8.268], [9.649, 2.833, 8.267], [5.033, 7.341, 8.342], [1.306, 10.514, 8.342], [8.76, 4.168, 8.341], [12.488, 0.995, 8.341], [7.604, 9.926, 8.399], [5.929, 0.407, 8.399], [11.33, 6.752, 8.399], [2.201, 3.579, 8.399], [5.178, 12.255, 8.824], [3.503, 2.736, 8.824], [8.905, 9.082, 8.824], [-0.224, 5.908, 8.823], [8.53, 0.507, 8.854], [4.802, 3.68, 8.854], [10.206, 10.026, 8.853], [1.076, 6.852, 8.853], [8.755, 12.333, 2.0], [7.08, 2.814, 2.0], [-0.375, 9.16, 2.0], [3.353, 5.987, 2.0], [3.405, 9.703, 2.474], [1.73, 0.184, 2.474], [7.132, 6.53, 2.474], [10.859, 3.357, 2.474], [5.067, 7.907, 9.816], [1.34, 11.08, 9.816], [8.796, 4.734, 9.816], [12.526, 1.561, 9.815], [4.957, 11.688, 10.276], [3.282, 2.167, 10.275], [8.684, 8.515, 10.275], [-0.445, 5.34, 10.275]], "held_atoms": [0, 1, 2, 3, 4, 5, 6, 7, 8, 9, 10, 11, 12, 13, 14, 15, 16, 17, 18, 19, 20, 21, 22, 23, 24, 25, 26, 27, 28, 29, 30, 31, 88, 89, 90, 91, 92, 93, 94, 95], "kicked_atoms": [80, 100], "direction_of_the_kick": [-0.141, -0.753, 0.643], "moves_of_over_0.2_Å_by_the_end_of_the_trial_at_29.55_eV": {"O 40": [-0.24, -0.06, -0.08], "O 48": [0.27, -0.34, 0.18], "O 50": [0.11, -0.16, 0.06], "O 51": [-0.21, -0.01, 0.0], "Si 52": [-0.04, -0.23, -0.07], "Si 53": [0.26, -0.29, 0.03], "O 56": [-0.32, -0.78, 0.2], "O 57": [0.44, -0.2, 0.2], "O 58": [-0.03, -0.19, 0.07], "O 59": [0.2, -0.09, 0.14], "O 70": [-0.01, -0.08, 0.2], "O 71": [-0.11, -0.14, 0.1], "Si 72": [-0.03, -0.12, 0.17], "O 76": [0.07, -0.05, -0.25], "O 77": [0.29, -0.74, -0.14], "O 79": [0.08, -0.51, -0.18], "Si 80": [-1.33, -6.09, 4.33], "Si 81": [0.14, -0.21, 0.03], "O 84": [0.17, -0.5, -0.09], "F 96": [-0.22, -0.48, 0.34], "F 100": [-0.87, -7.24, 3.38]}}, "run_times": ["r²SCAN relaxation in VASP, 2 runs (104 to 208 atoms): 497 to 1,044 s each on 32 vCPUs (AMD EPYC).", "single point in VASP (r²SCAN), 14 runs (102 to 206 atoms): 70 to 3,532 s each on 32 vCPUs (AMD EPYC, Intel Xeon).", "single points of a free atom or molecule in VASP, in several spin states (r²SCAN), 10 runs (2 atoms): 37 to 78 s each on 16 vCPUs (AMD EPYC, Intel Xeon).", "a leg of a r²SCAN trajectory in VASP, 47 runs (104 to 208 atoms): 797 to 10,355 s each on 32 vCPUs (AMD EPYC, Intel Xeon).", "single points in VASP (r²SCAN, r²SCAN+rVV10, PBEsol, RPBE), 2 runs (102 to 104 atoms): 120 to 422 s each on 32 vCPUs (AMD EPYC).", "single points of a free atom or molecule in VASP, in several spin states (r²SCAN, r²SCAN+rVV10, PBEsol, RPBE) (2 atoms): 87 s on 16 vCPUs (AMD EPYC).", "r²SCAN single point in VASP, with Bader's charges by critic2 (104 atoms): 110 s on 32 vCPUs (AMD EPYC).", "single points in VASP (r²SCAN, HSE06), 2 runs (102 to 104 atoms): 410 to 813 s each on 32 vCPUs (AMD EPYC).", "single points of a free atom or molecule in VASP, in several spin states (r²SCAN, HSE06) (2 atoms): 59 s on 16 vCPUs (AMD EPYC)."]}